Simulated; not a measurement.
{"formula": "SrCo2O4", "space_group": "P2_1/m", "property": "spin–orbit splittings at the band edges", "method": {"name": "r²SCAN with spin–orbit coupling", "program": "dft", "known_error": "In our tests on 11 semiconductors with no atom heavier than tellurium, r²SCAN's split-off energies were typically 5% under the measured ones (in Carrier and Wei, arXiv:cond-mat/0403409), while its gaps are usually too narrow, and its spin splittings have had only one test against measurement (Sakano et al., arXiv:1205.3005)."}, "notes": ["The bands, and so the gap, were made self-consistent with spin–orbit coupling, with no atom moved.", "The crystal has an inversion, which with time reversal keeps every level twofold, so no band's spins are split.", "Coordinates of k are in the reciprocal axes of the conventional cell.", "The remaining notes are on the crystal's structure and ground state.", "In a compound of low-spin Fe, Co or Ni without moments, the gap in r²SCAN+U can be too wide as well as too narrow."], "caution": "The crystal's structure or ground state is in some doubt; see the notes after the results.", "structure": {"cell": {"a": 5.664, "b": 3.842, "c": 7.246, "beta": 101.3}, "sites": [["Sr", "2e", 0.2308, 0.25, 0.4257], ["Co", "2e", 0.3475, 0.25, 0.8832], ["Co", "2e", 0.8459, 0.25, 0.8917], ["O", "2e", 0.0442, 0.25, 0.7054], ["O", "2e", 0.1443, 0.25, 0.0677], ["O", "2e", 0.5578, 0.25, 0.7057], ["O", "2e", 0.64, 0.25, 0.0697]], "relaxed_in": "r²SCAN+U (U = 2.3 eV on Co)", "starting_structure": "a calculated one, made by putting other elements into a structure from the Materials Project or the Crystallography Open Database and relaxing it with the learned potential PET-OMat"}, "values": {"r²SCAN_gap_without_the_coupling_eV": 0.63, "r²SCAN_gap_with_the_coupling_eV": 0.63, "valence_top_at": "Γ", "conduction_bottom_at": "zone-boundary point k = (0.5, 0, 0)", "valence_spin_splitting_meV": 0, "valence_spin_splitting_coefficient_α_eV_Å": 0, "conduction_spin_splitting_meV": 0, "conduction_spin_splitting_coefficient_α_eV_Å": 0}, "ground_state": {"method": "r²SCAN+U", "program": "dft", "energy_above_hull_meV_per_atom": 53, "magnetic_order": "none"}, "notes_on_the_results": {"notes": ["Without the coupling, neither edge is a threefold level that lies clear of the other bands, so no split-off energy is given.", "The remaining notes are on the crystal's structure and ground state.", "The crystal lies 53 meV per atom above another structure of this formula, one built by analogy with a form of CaCo₂O₄, in space group Pmmn."]}, "run_times": {"this_property": ["r²SCAN single point, 2 runs (14 atoms): 8 s (60 k-points) and 17 s (240 k-points) on 4 vCPUs (AMD EPYC).", "r²SCAN single point with band energies (14 atoms, 144 k-points, bands at 235 k-points): 12 s on 16 vCPUs (AMD EPYC).", "r²SCAN single point with band energies (14 atoms, 144 k-points, bands at 21 k-points): 16 s on 4 vCPUs (AMD EPYC).", "r²SCAN+SOC single point with band energies (14 atoms, 96 k-points, with a search for the band edges over many further k-points): 16 s on 16 vCPUs (AMD EPYC).", "Together these used 10 vCPU-minutes."]}}